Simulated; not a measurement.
{"what": "The passage of one Ir atom through graphene with a six-atom hole (one ring) whose 6 rim atoms each carry one F.", "series": ["Metals through graphene with a six-atom hole (one ring) whose 6 rim atoms each carry one F (the metal changes)", "Ir through openings in graphene (the opening changes)"], "method": "Plane-wave PAW DFT in our DFT code, with a smooth cutoff about 570 eV, Gaussian smearing of 0.05 eV, a dipole correction and a search for lower electronic states at each minimum and top. Structures, and every value that names no other method, are from r²SCAN+rVV10 on a shifted 2×2 k-mesh, at its own lattice constant. The values of HSE06+rVV10, rev-vdW-DF2, RPBE are single points at those structures, and not their own minima or saddles. HSE06's rVV10 has our DFT code's own fitted damping. RPBE has no dispersion. Each value under energies includes the change that r²SCAN+rVV10 gave on a shifted 4×4 k-mesh. The periodic cell is neutral, with one guest, and the sheet free-standing, with no substrate, metal film or field. Energies are static, with no zero-point or thermal terms, and with collinear spin and no spin–orbit coupling.", "search": "The learned potential PET-MAD-S 1.6 proposed the structures: it dropped the atom on up to ten spots of each face (or of one, where they're alike) and put it at 16 random places in the sheet, all within 2.3 Å of the defect's middle, and relaxed 2 ways through, of which 1 had its minima relaxed in DFT. The minima and tops given here were then relaxed in r²SCAN+rVV10, with every atom free and the cell fixed, the tops by a climbing elastic band. The atom was also dropped into the widest channel in r²SCAN+rVV10 itself. The path is the lowest over all those hops, which may be joined through copies by symmetry. Hops that looked far lower than the highest weren't climbed. No path was tried on which the atom stays behind in place of one of the sheet's, so a lower route may exist.", "lab_check": "The barriers are unchecked, as we found no measured one for a metal's passage through a known opening. Against related measurements, mostly on supported sheets or bulk crystals, r²SCAN+rVV10 missed two of our marks. Taking a top under the free atom's energy plus 0.3 eV as passable, it gave 4 of 5 reported outcomes (3 of them inferred with DFT's help), but not the only one that was blocked, Au at bilayer silica. For K on graphene it gave a binding 46% (0.46 eV) stronger, and a height just over 7% lower, than those on graphite, against marks of 25% and 7%. It met our marks on 6 bond lengths in graphene's holes (1.2% off on average; 4 are EXAFS fits of N-doped carbon powders) and on adatoms' sites and magnetism (5 of 6 right, but not Co's site).", "known_errors": "The search can miss a lower path or minimum. A second one, with other random starts and twice the effort, moved 5 of 58 random cases' barriers by over 0.1 eV: one down by 0.4 eV (53%), and four up by 8 to 14%. Another learned potential led DFT to a barrier over 0.1 eV lower in 2 of 27 (by 4 to 5%), and to such a deeper minimum in 1 of 28 (by 7% of its binding). Cells about twice as large moved 10 barriers by 0.05 eV on average (1.5% of their mean, but 45% of the smallest), and their binding energies by up to 7%, though the cases that depend most on the k-mesh weren't among them. In 4 cases VASP, on the same structures, differed by up to 0.02 eV in the barrier (at most 8%) and up to 0.13 eV in the binding energy (29% of that one).", "definitions": "A minimum counts if the guest has pulled none of the sheet's atoms from its place and lies within 3.1 Å of the defect's axis, or else only where no other was found. A landing is the lowest such one that an atom dropped from that side relaxed into, which can lie within the sheet, or at which the proposed paths stopped at over 0.5 Å from the middle on that side, if the way from there has the same top. A barrier is the path's top over that landing, so it leaves out the energy to get away again afterwards. The binding energy is the free atom's and the empty sheet's, less that of the deepest minimum that counts, which needn't lie on the path. A height is over the sheet's middle plane, as that lies about the atom. The solid metal is fcc Ir.", "empty_sheet": {"cell": "C66F6", "unstrained_lattice_constant_A": 2.455, "faces_are_alike": true, "widest_straight_channel_radius_to_the_nuclei_A": 1.74, "buckling_A": 0.48, "cell_moment_muB": {"r²SCAN+rVV10": 0.0, "HSE06+rVV10": 0.0, "rev-vdW-DF2": 0.0, "RPBE": 0.0}, "work_function_of_the_upper_face_eV": 4.32, "about": "This is the lowest form that was found from starts near the plain cut. One whose atoms have hopped to other sites could be lower.", "largest_move_as_the_opening_relaxed_A": 0.26}, "free_atom_moment_muB": {"r²SCAN+rVV10": 3.0, "HSE06+rVV10": 3.0, "rev-vdW-DF2": 3.0, "RPBE": 3.0}, "outcome": "A trap lies on the path, out of which the atom has to climb about 5.5 eV in r²SCAN+rVV10, more than the barrier from above. The highest hop stays outside the sheet, on one face, so the crossing itself is easier than the barrier.", "energies": {"barrier_from_above_eV": {"r²SCAN+rVV10": 1.58, "HSE06+rVV10": 1.9, "rev-vdW-DF2": 1.54, "RPBE": 1.55}, "binding_energy_eV": {"r²SCAN+rVV10": 1.91, "HSE06+rVV10": 1.82, "rev-vdW-DF2": 2.24, "RPBE": 1.34}, "top_over_the_free_atom_eV": {"r²SCAN+rVV10": -0.33, "HSE06+rVV10": 0.08, "rev-vdW-DF2": -0.7, "RPBE": 0.21}, "deepest_minimum_over_the_solid_metal_eV": {"r²SCAN+rVV10": 5.68}, "top_over_the_solid_metal_eV": {"r²SCAN+rVV10": 7.25}, "deepest_minimum_over_an_adatom_on_the_perfect_sheet_eV": {"r²SCAN+rVV10": -0.72, "HSE06+rVV10": -0.64, "rev-vdW-DF2": -0.74, "RPBE": -0.69}, "top_over_an_adatom_on_the_perfect_sheet_eV": {"r²SCAN+rVV10": 0.86, "HSE06+rVV10": 1.26, "rev-vdW-DF2": 0.81, "RPBE": 0.86}}, "agreement": {"barrier_from_above": "The 4 functionals span 0.36 eV (23% of r²SCAN+rVV10's value), and agree on the sign.", "binding_energy": "The 4 functionals span 0.90 eV (47% of r²SCAN+rVV10's value), and agree on the sign.", "top_over_the_free_atom": "The 4 functionals span 0.91 eV (276% of r²SCAN+rVV10's value), and differ in sign."}, "landing_from_above": {"height_A": 1.84, "nearest_neighbours_A": {"C": [1.97, 2.14, 2.14]}, "guest_hirshfeld_moment_muB": 0.62, "guest_bader_charge_e": 0.16, "largest_move_of_a_sheet_atom_A": 0.36, "cell_moment_muB": {"r²SCAN+rVV10": 1.0, "HSE06+rVV10": 1.0, "rev-vdW-DF2": 1.0, "RPBE": 1.0}, "work_function_of_the_upper_face_eV": 4.2}, "top_of_the_path": {"height_A": 1.76, "nearest_neighbours_A": {"C": [1.96, 2.15, 2.27], "F": [2.08]}, "guest_hirshfeld_moment_muB": 0.58, "guest_bader_charge_e": 0.48, "largest_move_of_a_sheet_atom_A": 0.67, "cell_moment_muB": {"r²SCAN+rVV10": 1.0, "HSE06+rVV10": 1.0, "rev-vdW-DF2": 1.0, "RPBE": 1.0}, "work_function_of_the_upper_face_eV": 4.35, "energy_of_bending_the_sheet_alone_eV": 2.69}, "lower_minimum_with_an_atom_of_the_sheet_out_of_its_place": {"under_the_deepest_that_counts_eV": 3.94, "height_A": 0.0, "from_the_axis_A": 1.16, "nearest_neighbours_A": {"C": [1.92, 1.93], "F": [1.93, 1.93]}, "sheet_bonds_opened": ["C–F from 1.33 to 2.70 Å", "C–F from 1.33 to 2.70 Å"]}, "path": {"about": "From above to below, in r²SCAN+rVV10, without the finer mesh. Energies count from the landing from above, and the images' include the smearing's entropy.", "steps": [{"minimum_eV": 0.0, "height_A": 1.84, "nearest_neighbours_A": {"C": [1.97, 2.14, 2.14]}}, {"hop": "climbed", "top_eV": 1.58, "images_height_A": [1.84, 1.76, 1.42, 1.31, 1.3, 1.2], "images_eV": [0.0, 1.58, 0.19, -0.06, -1.14, -2.14], "images_cell_moment_muB": [1.0, 1.0, 1.0, 1.0, 1.0, 1.0]}, {"minimum_eV": -2.14, "height_A": 1.2, "nearest_neighbours_A": {"F": [1.88], "C": [1.91, 2.04, 2.25, 2.33]}}, {"hop": "not climbed, as it looked far lower than the highest"}, {"minimum_eV": -3.94, "height_A": 0.0, "nearest_neighbours_A": {"C": [1.92, 1.93], "F": [1.93, 1.93]}}, {"hop": "climbed", "top_eV": -1.34, "images_height_A": [0.0, -0.22, -0.87, -1.14, -1.2], "images_eV": [-3.94, -3.12, -1.34, -2.03, -2.14], "images_cell_moment_muB": [1.0, 1.0, 1.0, 1.0, 1.0]}, {"minimum_eV": -2.14, "height_A": -1.2, "nearest_neighbours_A": {"F": [1.88], "C": [1.91, 2.04, 2.25, 2.33]}}, {"hop": "a copy of another by symmetry", "top_eV": 1.58, "images_height_A": [-1.2, -1.3, -1.31, -1.42, -1.76, -1.84], "images_eV": [-2.14, -1.14, -0.06, 0.19, 1.58, 0.0], "images_cell_moment_muB": [1.0, 1.0, 1.0, 1.0, 1.0, 1.0]}, {"minimum_eV": 0.0, "height_A": -1.84, "nearest_neighbours_A": {"C": [1.97, 2.14, 2.14]}}], "crosses_this_far_from_the_axis_A": 1.2}, "structures": {"about": "Cartesian positions in Å, from r²SCAN+rVV10, of the guest and of 24 of the sheet's atoms about its way.", "cell": [[14.728, 0.0, 0.0], [-7.364, 12.755, 0.0], [0.0, 0.0, 14.0]], "empty": ["C 0.00 2.94 0.24", "C 2.47 -2.84 0.01", "C 3.69 -3.55 -0.11", "C 2.54 -1.47 0.24", "C 2.54 1.47 -0.24", "C 3.69 0.72 -0.01", "C 3.69 -0.72 0.01", "C -3.69 0.72 -0.01", "C -1.23 -4.97 0.11", "C 0.00 -5.67 0.14", "C -2.47 -2.84 0.01", "C -1.23 -3.56 -0.01", "C -3.69 -0.72 0.01", "C -2.54 -1.47 0.24", "C -2.54 1.47 -0.24", "C 1.23 -4.97 0.11", "C 0.00 -2.94 -0.24", "C 1.23 -3.56 -0.01", "F -1.50 -0.87 0.82", "F -1.50 0.87 -0.82", "F 0.00 1.74 0.82", "F 1.50 0.87 -0.82", "F 1.50 -0.87 0.82", "F 0.00 -1.74 -0.82"], "landing_from_above": ["Ir 0.00 -3.05 2.03", "C 0.00 2.93 0.16", "C 2.49 -2.83 0.23", "C 3.69 -3.54 0.02", "C 2.57 -1.45 0.34", "C 2.55 1.46 -0.32", "C 3.70 0.71 -0.08", "C 3.71 -0.72 0.01", "C -3.70 0.72 -0.09", "C -1.23 -4.99 0.23", "C 0.00 -5.68 0.18", "C -2.49 -2.83 0.22", "C -1.23 -3.55 0.34", "C -3.71 -0.71 -0.01", "C -2.57 -1.45 0.32", "C -2.55 1.46 -0.33", "C 1.23 -4.99 0.23", "C 0.00 -2.85 0.07", "C 1.23 -3.55 0.35", "F -1.55 -0.77 0.86", "F -1.51 0.85 -0.90", "F 0.00 1.72 0.72", "F 1.51 0.84 -0.89", "F 1.55 -0.78 0.87", "F 0.00 -1.78 -0.76"], "top_of_the_path": ["Ir 0.23 -2.69 1.74", "C -0.02 2.94 0.31", "C 2.49 -2.85 -0.10", "C 3.70 -3.55 -0.16", "C 2.55 -1.48 0.00", "C 2.53 1.45 -0.12", "C 3.71 0.72 -0.01", "C 3.70 -0.71 -0.06", "C -3.69 0.73 -0.12", "C -1.22 -4.96 0.20", "C 0.01 -5.68 0.12", "C -2.48 -2.82 0.14", "C -1.22 -3.53 0.20", "C -3.70 -0.71 -0.05", "C -2.56 -1.44 0.23", "C -2.54 1.48 -0.33", "C 1.24 -4.99 0.04", "C -0.01 -2.85 -0.19", "C 1.24 -3.55 0.04", "F -1.52 -0.77 0.73", "F -1.48 0.91 -0.90", "F -0.08 1.76 0.92", "F 1.45 0.81 -0.56", "F 1.52 -1.09 1.44", "F -0.06 -1.81 -1.06"]}, "run_times": ["relaxation with r²SCAN+rVV10 in our DFT code (2 atoms): 4 s on 8 vCPUs (AMD EPYC).", "starting structures, relaxed by the learned potential PET-MAD-S 1.6 (72 atoms): 56 s on 4 vCPUs (AMD EPYC).", "r²SCAN+rVV10 relaxations in our DFT code, with searches for lower electronic states, 17 runs (72 to 73 atoms): 156 to 1,450 s each on 16 vCPUs (AMD EPYC, Intel Xeon).", "a search for resting places and paths, by the learned potential PET-MAD-S 1.6 (73 atoms): 1,214 s on 8 vCPUs (AMD EPYC).", "r²SCAN+rVV10 climbing elastic band in our DFT code, with a search for lower electronic states at its top, 2 runs (73 atoms): 2,772 to 2,967 s each on 16 vCPUs (AMD EPYC).", "single points in our DFT code, with searches for lower electronic states, by r²SCAN+rVV10, rev-vdW-DF2, RPBE, 4 runs (1 to 73 atoms): 139 to 1,185 s each on 16 vCPUs (AMD EPYC, Intel Xeon).", "HSE06+rVV10 single point in our DFT code, started from r²SCAN+rVV10's, with searches for lower electronic states, 3 runs (1 to 73 atoms): 31 to 50 s each on one H200.", "single points in our DFT code, with searches for lower electronic states, by r²SCAN+rVV10 (72 atoms): 202 s on 16 vCPUs (Intel Xeon).", "HSE06+rVV10 single point in our DFT code, started from r²SCAN+rVV10's, with searches for lower electronic states (72 atoms): 44 s on one H100.", "r²SCAN+rVV10 relaxation of the solid metal in our DFT code (1 atoms): 9 s on 8 vCPUs (AMD EPYC)."]}